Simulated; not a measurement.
{"formula": "SrRhCd2", "space_group": "Cmcm", "property": "electric field gradients and quadrupole couplings", "method": {"name": "r²SCAN", "program": "dft", "known_error": "In our tests on 74 crystals, 83 quadrupole couplings of various elements lay typically 10% from the measured ones, and within 25% four times in five, though small ones can be far off."}, "notes": ["The gradients are for atoms at rest. Vzz is the tensor's principal value of largest size. A coupling is the size of eQVzz/h, for the isotope's tabulated quadrupole moment Q (Stone, IAEA, INDC(NDS)-0833, 2021)."], "caution": "Some of these results are doubtful; see the notes after them.", "structure": {"cell": {"a": 4.426, "b": 10.741, "c": 7.961}, "sites": [["Sr", "4c", 0, 0.0595, 0.25], ["Rh", "4c", 0, 0.7769, 0.25], ["Cd", "8f", 0, 0.3447, 0.0578]], "relaxed_in": "r²SCAN", "starting_structure": "a calculated one, made by putting other elements into a structure from the Materials Project or the Crystallography Open Database and relaxing it with the learned potential PET-OMat"}, "values": {"sites": {"Sr": {"Vzz_1e21_V_per_m2": 5.48, "asymmetry": 0.73, "Vzz_axis": "along c", "isotope": "87Sr", "quadrupole_coupling_size_MHz": 40.4, "highest_NQR_line_MHz": 6.44}, "Rh": {"Vzz_1e21_V_per_m2": 3.13, "asymmetry": 0.14}, "Cd": {"Vzz_1e21_V_per_m2": 6.56, "asymmetry": 0.45}}}, "ground_state": {"method": "r²SCAN", "program": "dft", "energy_above_hull_meV_per_atom": 23, "magnetic_order": "none"}, "notes_on_the_results": {"notes": ["At Rh and Cd, a coarser mesh of k-points may change the gradient by up to a quarter, or by 0.04 × 10²¹ V/m² where it is small.", "The remaining notes are on the crystal's structure and ground state.", "The crystal lies 23 meV per atom above another structure of this formula, one built by analogy with a form of CaPdCd₂, in space group Pnma."]}, "run_times": {"this_property": ["r²SCAN single point with electric field gradients, 2 runs (8 atoms): 16 s (1,024 k-points) and 23 s (2,160 k-points) on 16 vCPUs (Intel Xeon)."]}}